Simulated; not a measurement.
{"formula": "Sr2Pt(OH)8", "space_group": "P2_1/c", "property": "point defect", "of": {"defect": "interstitial O"}, "method": {"name": "r²SCAN supercell at one k-point, searched from several starting structures in PBEsol, corrected for its size, and set against HSE06's band edges", "program": "VASP 6.6.1, with our DFT code for the band edges and the permittivity, and pydefect 0.10.1 for the correction"}, "notes": ["Charges from 0 to −2 were calculated, in a supercell of 114 atoms whose images lie 10.0 Å apart. There, at one mean-value k-point, away from Γ, VASP relaxed eight defect structures with PBEsol, and then, with r²SCAN, the best at each charge that the defect held. A relaxation stops, often at its first step in the second functional, once it is predicted to gain under 4 meV more in the first or 8 meV in the second, and that gain is counted. One that runs out of steps may have up to 50 meV left. The size correction (after Kumagai and Oba) uses a static permittivity of 6.8 to 9.0 by axis.", "The band edges are HSE06's, by our DFT code, 4.6 eV apart. Aligned by the mean electrostatic potential, HSE06's valence-band top lies 1.00 eV below r²SCAN's, and its conduction-band bottom 0.54 eV above r²SCAN's, whose gap is 3.03 eV with the supercell's settings. These values leave out spin–orbit coupling, which narrows the ground state's gap by 0.02 eV. Unless it is said below, a deep level stays put while those edges move, so its depth changes by that edge's shift.", "Only its likeliest places were calculated, so a lower one may have been missed. Only the nearest neighbours are listed, so longer bonds may be left out.", "The remaining notes are on the crystal's structure and ground state.", "In our tests on compounds of Rh, Ir, Pd, Pt or Au with oxygen or a halogen, the gap in r²SCAN was typically 30 to 50% narrower than HSE06's, which may itself be too wide."], "caution": "Some of these results are doubtful; see the notes after them.", "structure": {"cell": {"a": 5.973, "b": 11.013, "c": 5.987, "beta": 113.07}, "sites": [["Sr", "4e", 0.2726, 0.1277, 0.6049], ["Pt", "2a", 0, 0, 0], ["O", "4e", 0.0173, 0.1691, 0.8747], ["O", "4e", 0.118, 0.5616, 0.2478], ["O", "4e", 0.3471, 0.0263, 0.2354], ["O", "4e", 0.4423, 0.7298, 0.4725], ["H", "4e", 0.1471, 0.6924, 0.734], ["H", "4e", 0.2398, 0.6253, 0.3354], ["H", "4e", 0.3643, 0.7396, 0.0751], ["H", "4e", 0.4106, 0.0872, 0.1586]], "relaxed_in": "r²SCAN", "starting_structure": "a calculated one from the Materials Project"}, "values": {"stable_charges": null, "transition_levels": null, "formation_energy_with_fermi_level_at_valence_band_top_eV": null, "formation_energy_with_fermi_level_in_mid_gap_eV": null}, "ground_state": {"method": "r²SCAN", "program": "our DFT code", "energy_above_hull_meV_per_atom": 0, "magnetic_order": "none"}, "notes_on_the_results": {"notes": ["The defect's levels aren't settled, since at a charge of −1 and −2 a run didn't finish or didn't settle.", "The study goes on without counting those runs of the defect, so none of the numbers below is settled. That leaves no calculated state at a charge of −1 and −2, though one there may be stable. It may lie far lower, so any formation energy below may be far too high, and any charge beyond those that were calculated is a guess. The states that are counted give no level in the gap.", "At a charge of 0, it has 1 H at 1.01 Å, and one H atom has moved 0.7 Å off its site.", "Formation energy, not settled: 2.25 eV with the Fermi level in mid-gap (2.25 eV at the valence-band top and 2.25 eV at the conduction-band bottom), under the conditions of growth that favour the defect most, with a chemical potential, counted from the element at 0 K, of −1.10 eV for O, in equilibrium with O₂ gas at 1000 K and 1 bar. Under the conditions that favour it least, it costs 0.22 eV more.", "At a charge of −1 and −2 at least one starting structure didn't settle, or rearranged the whole cell, and is left out. No run was made at a positive charge, since the search stops where PBEsol shows no level of the defect's own for more holes, so such a state isn't ruled out."], "on_the_method": {"known_error": "This sort of defect wasn't checked systematically, but donors' levels deeper than 0.1 eV were 0.4 eV from measured ones on average, and anion vacancies' 0.6 eV; formation energies were 0.5 eV off for Schottky and Frenkel pairs, nearly all in halides, and a like calculation of neutral oxygen vacancies was 0.8 eV off."}}, "run_times": {"this_property": ["Our DFT code, r²SCAN single point (38 atoms, 24 k-points): 15 s on 4 vCPUs (Intel Xeon).", "Our DFT code, HSE06 single point with band energies (38 atoms, 18 k-points, bands at 4 k-points): 2.6 min on 16 vCPUs (Intel Xeon).", "Our DFT code, r²SCAN single point with band energies (38 atoms, 60 k-points, bands at 4 k-points): 21 s on 16 vCPUs (Intel Xeon).", "Our DFT code, r²SCAN DFPT Γ-point phonons, permittivity and Born charges with their ground state (38 atoms, 24 k-points, further k-points of its own for the field's response): 82 s on 16 vCPUs (Intel Xeon).", "Its runs, timed or not, include those on the perfect crystal, and any on an element, but not those behind its hull of competing phases."]}}